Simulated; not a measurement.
{"step": "chain-C6* → CCCC* + C2*", "abbreviations": {"chain-C6": "a chain of bare carbon atoms, C6"}, "face": "Ir(111)", "about": "Part of a survey of atoms and small clusters of C, B, Si and P, some with N or O, which a precursor or co-reactant might leave in the thermal atomic layer deposition of Ir on itself. The slab was cut from the crystal at rev-vdW-DF2's lattice (a = 3.859 Å), and is 11.1 Å thick, with its lowest 67% of atoms held. In rev-vdW-DF2's tests of this slab with Cl, CO and an adatom, a finer k-mesh than the energies' moved an energy of adsorption by up to 0.02 eV (1.0%), a wider cell (where the site was the same) by 0.05 eV (2.3%), and more held layers by 0.06 eV (2.9%), where the percentages are of those energies' mean size.", "method": "Plane-wave PAW DFT in our DFT code. rev-vdW-DF2 made the structures and vibrations, from starts that learned potentials proposed, and r²SCAN+rVV10, optB88-vdW and RPBE are single points on those structures. optB88-vdW is close kin to rev-vdW-DF2, so their agreement shows little, and RPBE has no dispersion, so it binds large fragments too weakly. A star marks what is adsorbed. Each fragment is alone in its cell on a clean face, where a film that grows is crowded and rough. Energies are electronic, with no zero-point energy unless they say so. The slab is Ir96, with its lowest 64 atoms held, in a cell of 1.03 nm² by 27.5 Å, with a dipole correction. Its k-mesh is 2×2 shifted for structures and 3×3 shifted for energies, which are extrapolated from a Gaussian smearing of 0.2 eV. Each energy had a search for lower electronic states. rev-vdW-DF2's also tested for a magnet, and the other methods have spin only where it found one. Wavenumbers are with the slab held still, so by the reduced mass the stretch of a bond to one of its atoms is too low, by up to about half where that atom is much the lighter. Reactants and products are each at their lowest found, and apart, from runs that aren't among those timed here. Atoms count as bonded within 1.22 times the sum of their covalent radii plus 0.1 Å, and hollows of different stacking aren't told apart.", "search": "The learned potential PET-MAD began 18 scans and 40 guesses with the bonds half made, and refined the lowest, which it also tried at 24 other places. Another learned potential climbed from 32 copies of the lowest tops. DFT tried 3 of the lowest paths, and a lower one may exist. Moves between sites and conformers are taken to be faster than the step. One calculator jumped between all these structures, which is the likely cause of any warning on its trajectory's energy.", "known_errors": ["Against 15 barriers of small molecules on Ru, Rh, Ir and NiAl, derived from measurements (three are those of functionals that match molecular beams, one of them RPBE), the mean absolute error was 0.41 eV (46% of the mean size) in rev-vdW-DF2, 0.50 (55%) in r²SCAN+rVV10, 0.35 (39%) in optB88-vdW and 0.16 (18%) in RPBE. On average rev-vdW-DF2 put the 7 from the gas 0.56 eV (77%) too low, the 5 splittings on the surface 0.29 eV (31%) too low and the 3 recombinations 0.28 eV (22%) too high. In rev-vdW-DF2, 29 differences between them of over 0.2 eV (0.87 on average) were 58% off, and 86% had the right sign. So rev-vdW-DF2 missed our pass mark (0.2 eV and 25%, with differences under 50% off and 85% right in sign). RPBE met it. Trends between faces are barely tested. No measured case had a halogen, a precursor or a large ligand, or was on Mo or a silicide.", "No measured case had B, Si, P, a bare cluster or a C–C scission, and the error in an energy of formation grows with each atom.", "A random 162 steps were searched again on PET-MAD alone, about three times as hard and from another seed. In rev-vdW-DF2 its top was over 0.1 eV lower (about 14% of a typical barrier) in 24, and that much higher in 11. Only 10 of the lower ones were converged saddles that lead to the products, and those were at most 0.5 eV lower.", "As a test of the program alone, VASP made r²SCAN+rVV10 single points on the same structures for 1099 steps of smaller fragments without spin. Its barriers differed from our DFT code's by a mean 0.004 eV (0.6% of their mean size), and by at most 0.03."], "outcome": "The top is a saddle that was converged on DFT's forces, with a negative curvature along its mode. DFT relaxations from its two sides gave the structures before and after it. Those could stop at 0.05 eV/Å, so either may be a shelf and no true minimum.", "top_above_the_reactants_eV": {"rev-vdW-DF2": 2.09, "r²SCAN+rVV10": 1.98, "optB88-vdW": 2.21, "RPBE": 2.24, "range": "0.26 eV, 12% of their mean size (0.23 eV without RPBE)"}, "reaction_energy_eV": {"rev-vdW-DF2": 0.78, "r²SCAN+rVV10": 0.54, "optB88-vdW": 0.98, "RPBE": 0.94, "range": "0.44 eV, 54% of their mean size (0.44 eV without RPBE)", "signs": "agree"}, "rates": {"about": "By transition-state theory, at kT/h over the highest in free energy of the top and the two sides, with no tunnelling, diffusion or count of equivalent paths. Where two fragments meet, a constant is per site, and is to be multiplied by both coverages. The adsorbate's atoms vibrate harmonically on a rigid slab, with imaginary modes and those under 50 cm⁻¹ raised to that, which understates the entropy of what is loosely bound.", "°C": [200, 300, 400], "forward": {"rev-vdW-DF2_zero_point_change_to_the_top_eV": -0.08, "rev-vdW-DF2_prefactor_over_the_top_at_300_°C_per_s": "3.5e+12", "log10_rate_constant_per_s": {"rev-vdW-DF2": [-8.9, -5.2, -2.5], "r²SCAN+rVV10": [-7.8, -4.2, -1.7], "optB88-vdW": [-10.1, -6.2, -3.3], "RPBE": [-10.5, -6.4, -3.6], "range": [2.7, 2.2, 1.9], "range_without_RPBE": [2.3, 2.0, 1.6]}}, "backward": {"rev-vdW-DF2_zero_point_change_to_the_top_eV": -0.03, "rev-vdW-DF2_prefactor_over_the_top_at_300_°C_per_s": "1.1e+13", "log10_rate_constant_per_s": {"rev-vdW-DF2": [-0.7, 1.7, 3.4], "r²SCAN+rVV10": [-2.1, 0.6, 2.4], "optB88-vdW": [0.2, 2.5, 4.1], "RPBE": [-0.6, 1.9, 3.5], "range": [2.3, 1.9, 1.7], "range_without_RPBE": [2.3, 1.9, 1.7]}}}, "in_rev-vdW-DF2": {"apart": {"chain-C6*": "C to 3 Ir (×2); C to 1 Ir (×2)", "C2*": "C to 3 Ir (×2)", "CCCC*": "C to 3 Ir (×2); C to 1 Ir (×2)"}, "along_the_path": {"before": {"eV_against_the_top_on_the_structures_mesh": -1.57, "parting_C2–C3_Å": 1.42, "bonded": "C to 3 Ir (×2); C to 2 Ir (×2); C to 1 Ir (×2)"}, "top": {"eV_against_the_top_on_the_structures_mesh": 0.0, "parting_C2–C3_Å": 2.37, "bonded": "C to 3 Ir (×3); C to 1 Ir (×3)"}, "after": {"eV_against_the_top_on_the_structures_mesh": -0.18, "parting_C2–C3_Å": 3.11, "bonded": "C to 3 Ir (×3); C to 1 Ir (×3)"}}, "at_the_top": {"bonds_to_the_slab_Å": {"C1–Ir(s)": [1.94, 2.06, 2.27], "C2–Ir(s)": [2.02], "C3–Ir(s)": [1.99, 2.1, 2.28], "C4–Ir(s)": [2.24], "C5–Ir(s)": [2.23], "C6–Ir(s)": [2.01, 2.01, 2.27]}, "own_bonds_Å": {"C1–C2": 1.37, "C3–C4": 1.38, "C4–C5": 1.29, "C5–C6": 1.38}, "bader_charge_e": -1.23, "bader_charges_e": {"C1": -0.41, "C2": -0.11, "C3": -0.2, "C4": -0.12, "C5": -0.13, "C6": -0.24}, "work_function_eV": {"clean": 5.75, "with_it": 5.57}, "d_band_centre_of_the_bonded_atoms_when_clean_eV": -2.13, "largest_move_of_a_slab_atom_Å": 0.23, "wavenumbers_cm-1": "290i 221 232 239 289 342 366 406 416 441 471 489 498 531 968 1264 1273 1743", "structure_Å": "C1 0.00 0.00 1.39; C2 0.67 -1.02 2.00; C3 -0.98 -2.64 1.46; C4 -2.01 -3.18 2.20; C5 -3.15 -3.78 2.18; C6 -4.17 -4.32 1.42; Ir(s) -1.31 -1.02 0.17; Ir(s) 1.59 -1.11 0.20; Ir(s) 0.10 1.39 0.05; Ir(s) -2.60 -3.41 0.05; Ir(s) 0.18 -3.49 0.07; Ir(s) -5.42 -3.43 0.13; Ir(s) -4.01 -5.83 0.10"}}, "run_times": ["a search for a fragment's poses with the learned potential PET-MAD (102 atoms): 846 s on 16 vCPUs (Intel Xeon).", "a search for a step's saddles with the learned potential PET-MAD (102 atoms): 1,181 s on 16 vCPUs (Intel Xeon).", "rev-vdW-DF2 search for a saddle and its ends in our DFT code, with the learned potential PET-MAD choosing the steps (102 atoms): 1,268 s on 16 vCPUs (AMD EPYC).", "rev-vdW-DF2 relaxation of a slab in our DFT code (96 atoms): 58 s on 16 vCPUs (AMD EPYC).", "rev-vdW-DF2 single point on a slab in our DFT code, with a search for lower electronic states, 3 runs (96 to 102 atoms): 30 to 470 s each on 16 vCPUs (AMD EPYC).", "r²SCAN+rVV10 single point on a slab in our DFT code, with a search for lower electronic states, 2 runs (96 to 102 atoms): 206 to 258 s each on 16 vCPUs (AMD EPYC).", "optB88-vdW single point on a slab in our DFT code, with a search for lower electronic states, 2 runs (96 to 102 atoms): 52 to 77 s each on 16 vCPUs (AMD EPYC).", "RPBE single point on a slab in our DFT code, with a search for lower electronic states, 2 runs (96 to 102 atoms): 39 to 82 s each on 16 vCPUs (AMD EPYC).", "searches for saddles and their ends with a learned potential, and not DFT (102 atoms): 6 s on one shared H100.", "rev-vdW-DF2 force constants of an adsorbate by finite differences in our DFT code (102 atoms): 1,629 s on 16 vCPUs (Intel Xeon)."]}